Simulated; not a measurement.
{"formula": "TaIr", "space_group": "P2_1/m", "property": "Bader charges", "method": {"name": "r²SCAN, with Bader's analysis of the density", "program": "our DFT code", "known_error": "In our tests on over 100 crystals, our DFT code's and VASP's mean charges of an element differed by 0.01 e in the median, and by about 0.3 e at most, in perchlorates, where our DFT code's match a calculation with all the electrons."}, "notes": ["A Bader charge is not an oxidation state: in a salt it's usually smaller, and in an alloy it also counts how the atoms share the space.", "Our own script averages the atoms' charges, and gives any maximum of the density on a bond between two like atoms of a non-metal or metalloid to those atoms.", "Electrons between the atoms, as in an electride, count as an atom's unless the density has a maximum there.", "The values leave out spin–orbit coupling."], "values": {"mean_charges_e": {"Ta": 1.4, "Ir": -1.4}, "mean_basin_volumes_Å3": {"Ta": 12.8, "Ir": 19.3}}, "structure": {"cell": {"a": 2.847, "b": 4.61, "c": 4.93, "beta": 96.67}, "sites": [["Ta", "2e", 0.0881, 0.25, 0.3098], ["Ir", "2e", 0.4697, 0.25, 0.8183]], "relaxed_in": "r²SCAN", "starting_structure": "a calculated one from the Alexandria database"}, "ground_state": {"method": "r²SCAN", "program": "our DFT code", "energy_above_hull_meV_per_atom": 1, "magnetic_order": "none"}, "run_times": {"this_property": ["Our DFT code, r²SCAN single point with Bader charges (4 atoms, 3,360 k-points): 24 s on 16 vCPUs (Intel Xeon)."]}}